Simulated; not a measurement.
{"formula": "Fe23B6", "space_group": "Fm-3m", "property": "orbital make-up of the electronic states", "method": {"name": "r²SCAN, with Löwdin's projections of the states", "program": "our DFT code", "known_error": "In our tests on 61 crystals, our DFT code and VASP agreed within 0.05 eV on a centre and 1 point on a share nine times in ten, but another choice of orbitals often changes a share by 10 to 60% of itself, and typically moves a centre by 0.1 eV, or by 0.3 for an early metal's d and 0.7 for a metal's p."}, "notes": ["Our DFT code projects the states on free atoms' orbitals, made orthogonal by Löwdin's method, and our own script averages over energy, so counts and shares are approximate.", "A shell's centre is the mean energy of the middle 80% of its filled states, over all its element's atoms, and its marks are the means around their 10% and 90% points. Its count includes its share of the bonds, so a formally empty shell has one too.", "Energies are from the Fermi level, and states are counted down to −12 eV, or −17 for B 2p. A shell may have gaps between its marks, so its centre is a mean and needn't be a level. Weight in a distant band can pull a mark far out, and the centre too.", "Densities of states are of both spins, and are converged to about 5%, except beside narrow peaks and in dips. Those at the Fermi level are averaged over about 0.1 eV, so beside a steep edge they take in its tail.", "The rest of the states lies in shells that aren't named, such as most elements' outer s, or in no orbital, as between the atoms. Most metals' empty p shells aren't projected on, so their neighbours' counts and shares take in part of that weight.", "The remaining notes are on the crystal's structure and ground state.", "r²SCAN puts the magnetic metals Cr, Fe and Co too low in energy beside many of their compounds, so one that has been made can seem unstable, most of all where that element is among its competing phases.", "r²SCAN can give a metal moments that are too large, or that the real one lacks, and can choose the wrong order."], "structure": {"cell": {"a": 10.666}, "sites": [["Fe", "4a", 0, 0, 0], ["Fe", "8c", 0.25, 0.25, 0.25], ["Fe", "32f", 0.383, 0.383, 0.383], ["Fe", "48h", 0, 0.1719, 0.1719], ["B", "24e", 0.2748, 0, 0]], "relaxed_in": "r²SCAN", "starting_structure": "a calculated one from the Materials Project"}, "values": {"filled_shells": {"Fe 3d": {"electrons_per_atom": 6.7, "centre_eV": -2.78, "lower_mark_eV": -5.0, "upper_mark_eV": -1.0}, "B 2p": {"electrons_per_atom": 2.9, "centre_eV": -4.42, "lower_mark_eV": -6.5, "upper_mark_eV": -1.6}}, "states_at_the_fermi_level_per_eV_per_atom": 0.51, "mean_states_per_eV_per_atom_in_ranges_from_the_fermi_level": {"−1.5 to 0 eV": 0.82, "−0.3 to 0 eV": 0.5, "0 to 0.3 eV": 0.6, "0 to 1.5 eV": 0.68}, "shares_at_the_fermi_level_percent": {"Fe 3d": 81, "B 2p": 8, "the rest": 10}, "states_at_the_fermi_level_per_eV_per_atom_of_its_element": {"Fe 3d": 0.52, "B 2p": 0.21}}, "ground_state": {"method": "r²SCAN", "program": "our DFT code", "energy_above_hull_meV_per_atom": 33, "magnetic_order": "ferromagnetic"}, "notes_on_the_results": {"notes": ["Within 1.5 eV of the Fermi level the density of states, per eV and atom and averaged over about 0.1 eV, is highest (1.59) at the lower end of that range. Within 1.5 eV of the Fermi level it is lowest (0.46) at −0.10 eV."]}, "run_times": {"this_property": ["Our DFT code, r²SCAN single point with density of states (29 atoms, 6×6×6 k-mesh, 11×11×11 k-mesh for the density of states, spin-polarised): 86 s on 16 vCPUs (AMD EPYC)."]}}